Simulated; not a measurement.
{"formula": "MgRuSn4", "space_group": "I4/mcm", "property": "surface energy and work function", "of": {"face": "(1 0 1)", "terminations": ["Sn, with Ru at 0.26 Å beneath it as cut", "Sn, with Mg at 0.09 Å beneath it as cut"]}, "method": {"name": "r²SCAN on a slab", "program": "dft", "known_error": "In our r²SCAN tests, work functions were 0.2 eV too low on average and up to 0.7 (37 faces of 16 crystals), and five elements' mean surface energies within 21% of measurement; compounds' are untested."}, "notes": ["The surface stress is rough: in our test on one face of a metal, it went from 0.8 to 1.9 N/m with the mesh and the thickness.", "The cut breaks 11.2 Sn–Sn (2.96 to 3.26 Å), 9.0 Mg–Sn (3.01 Å), 9.0 Ru–Sn (2.85 Å) and 2.2 Mg–Ru (2.83 Å) bonds per nm², for the two new faces together.", "The slab's two sides differ, so its energy and stress are their means, and any pair of numbers is in the order of the terminations.", "The slab is bare and stoichiometric. A learned potential (PET-OMat) chose its cut and starting positions, from which r²SCAN relaxed it, with its middle held. A reconstruction may have been missed, and no other thickness was tried.", "The values leave out spin–orbit coupling."], "structure": {"cell": {"a": 6.779, "c": 11.301}, "sites": [["Mg", "4c", 0, 0, 0], ["Ru", "4a", 0, 0, 0.25], ["Sn", "16l", 0.1546, 0.6546, 0.1398]], "relaxed_in": "r²SCAN", "starting_structure": "a measured one from the Crystallography Open Database", "slab": {"atoms": 24, "thickness_A": 11.6, "surface_cell": {"a": 6.78, "b": 7.41, "gamma": 117.2}}}, "values": {"mean_surface_energy_J_per_m2": 0.98, "work_function_eV": [4.29, 4.1], "mean_tensile_surface_stress_averaged_over_directions_N_per_m": 1.0, "outer_atoms_move_out_from_slab_middle_A": [{"Sn": 0.08}, {"Sn": 0.19}]}, "ground_state": {"method": "r²SCAN", "program": "dft", "energy_above_hull_meV_per_atom": 0, "magnetic_order": "none"}, "notes_on_the_results": {"notes": ["Another cut of this face gives 0.87 J/m²."]}, "run_times": {"this_property": ["The learned potential PET-OMat, first guess at the structure, which DFT may not use (12 atoms): 8 s on 4 vCPUs (Intel Xeon).", "The learned potential PET-OMat, screening and relaxations of candidate slabs, 3 runs (at most 112 atoms): from 47 s (1 face) to 3.9 min (13 faces) on 16 vCPUs (AMD EPYC), summing to 5.7 min.", "r²SCAN relaxation in a fixed cell, 4 runs (cell with vacuum): from 38 s (24 atoms, 36 k-points, 6 steps) to 2.1 min (24 atoms, 30 k-points, 10 steps) on 16 vCPUs (AMD EPYC), summing to 5.0 min.", "r²SCAN single point, 8 runs: from 24 s (24 atoms, 64 k-points, cell with vacuum) to 1.9 min (24 atoms, 480 k-points) on 16 vCPUs (AMD EPYC), summing to 8.0 min.", "Together these used 5.0 vCPU-hours.", "These runs were for 4 cuts of its faces together."]}}